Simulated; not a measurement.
{"step": "Hf(N(CH3)2)4(NH3)* → Hf(N(CH3)2)3(NH3)* + N(CH3)2*", "face": "HfN(100)", "about": "Part of a network of reactions for the thermal atomic layer deposition of HfN on itself. The slab was cut from the crystal at rev-vdW-DF2's lattice (a = 4.529 Å), and is 6.9 Å thick, with its lowest 50% of atoms held and Hf and N outermost. In rev-vdW-DF2 it had the lowest surface energy of 6 endings with the film's own formula, of 6 low-index faces that aren't polar, each in its smallest cell. In rev-vdW-DF2's tests of this slab with Cl, CO and an adatom, a finer k-mesh than the energies' moved an energy of adsorption by up to 0.02 eV (1.1%), a wider cell (where the site was the same) by 0.01 eV (0.6%), and more held layers by 0.07 eV (3.0%), where the percentages are of those energies' mean size. Its low work function can bring the program's warning of density in the vacuum, but 7.5 Å more vacuum moved the energies of NH₃, NH₂ and Br by at most 0.001 eV (0.1% of their binding). Vibrations are taken on a rigid slab, so by the reduced mass the stretch of a bond to one of its N, other than H's, can be a quarter or more too low.", "method": "Plane-wave PAW DFT in our DFT code. rev-vdW-DF2 made the structures and vibrations, from starts that learned potentials proposed, and r²SCAN+rVV10, optB88-vdW and RPBE are single points on those structures. optB88-vdW is close kin to rev-vdW-DF2, so their agreement shows little, and RPBE has no dispersion, so it binds large fragments too weakly. A star marks what is adsorbed. Each fragment is alone in its cell on a clean face, where a film that grows is crowded and rough. Energies are electronic, with no zero-point energy unless they say so. The slab is Hf60N60, with its lowest 60 atoms held, in a cell of 1.54 nm² by 25 Å, with a dipole correction. Its k-mesh is 2×2 shifted for structures and 3×3 shifted for energies, which are extrapolated from a Gaussian smearing of 0.2 eV. Each energy had a search for lower electronic states. rev-vdW-DF2's also tested for a magnet, and the other methods have spin only where it found one. Wavenumbers are with the slab held still, so by the reduced mass the stretch of a bond to one of its atoms is too low, by up to about half where that atom is much the lighter. Reactants and products are each at their lowest found, and apart, from runs that aren't among those timed here. Atoms count as bonded within 1.22 times the sum of their covalent radii plus 0.1 Å, and hollows of different stacking aren't told apart.", "search": "The learned potential PET-MAD began 18 scans and 40 guesses with the bonds half made, and refined the lowest, which it also tried at 24 other places. Another learned potential climbed from 32 copies of the lowest tops. DFT tried 2 of the lowest paths, and a lower one may exist. Moves between sites and conformers are taken to be faster than the step. One calculator jumped between all these structures, which is the likely cause of any warning on its trajectory's energy.", "known_errors": ["Against 15 barriers of small molecules on Ru, Rh, Ir and NiAl, derived from measurements (three are those of functionals that match molecular beams, one of them RPBE), the mean absolute error was 0.41 eV (46% of the mean size) in rev-vdW-DF2, 0.50 (55%) in r²SCAN+rVV10, 0.35 (39%) in optB88-vdW and 0.16 (18%) in RPBE. On average rev-vdW-DF2 put the 7 from the gas 0.56 eV (77%) too low, the 5 splittings on the surface 0.29 eV (31%) too low and the 3 recombinations 0.28 eV (22%) too high. In rev-vdW-DF2, 29 differences between them of over 0.2 eV (0.87 on average) were 58% off, and 86% had the right sign. So rev-vdW-DF2 missed our pass mark (0.2 eV and 25%, with differences under 50% off and 85% right in sign). RPBE met it. Trends between faces are barely tested. No measured case had a halogen, a precursor or a large ligand, or was on Mo or a silicide.", "In all 26 whole reactions that were checked against tabulated enthalpies (of metal halides, carbonyls and RuO₄), all four methods put the way from the gaseous precursor to the film too far uphill, by a mean 1.6 to 1.9 eV a molecule (47% to 57% of the mean size). Their spread doesn't show this error, and how it's shared among the steps is unknown.", "A random 162 steps were searched again on PET-MAD alone, about three times as hard and from another seed. In rev-vdW-DF2 its top was over 0.1 eV lower (about 14% of a typical barrier) in 24, and that much higher in 11. Only 10 of the lower ones were converged saddles that lead to the products, and those were at most 0.5 eV lower.", "As a test of the program alone, VASP made r²SCAN+rVV10 single points on the same structures for 1099 steps of smaller fragments without spin. Its barriers differed from our DFT code's by a mean 0.004 eV (0.6% of their mean size), and by at most 0.03."], "outcome": "The top is a saddle that was converged on DFT's forces, with a negative curvature along its mode. DFT relaxations from its two sides gave the structures before and after it. Those could stop at 0.05 eV/Å, so either may be a shelf and no true minimum.", "top_above_the_reactants_eV": {"rev-vdW-DF2": 0.71, "r²SCAN+rVV10": 0.74, "optB88-vdW": 0.72, "RPBE": 0.75, "range": "0.04 eV, 5% of their mean size (0.03 eV without RPBE)"}, "reaction_energy_eV": {"rev-vdW-DF2": -0.42, "r²SCAN+rVV10": -0.47, "optB88-vdW": -0.43, "RPBE": -0.69, "range": "0.27 eV, 54% of their mean size (0.05 eV without RPBE)", "signs": "agree"}, "rates": {"about": "By transition-state theory, at kT/h over the highest in free energy of the top and the two sides, with no tunnelling, diffusion or count of equivalent paths. Where two fragments meet, a constant is per site, and is to be multiplied by both coverages. The adsorbate's atoms vibrate harmonically on a rigid slab, with imaginary modes and those under 50 cm⁻¹ raised to that, which understates the entropy of what is loosely bound.", "°C": [200, 300, 400], "forward": {"rev-vdW-DF2_zero_point_change_to_the_top_eV": -0.1, "rev-vdW-DF2_prefactor_over_the_top_at_300_°C_per_s": "9.3e+12", "log10_rate_constant_per_s": {"rev-vdW-DF2": [6.4, 7.6, 8.4], "r²SCAN+rVV10": [6.0, 7.3, 8.2], "optB88-vdW": [6.3, 7.5, 8.4], "RPBE": [6.0, 7.3, 8.2], "range": [0.4, 0.3, 0.2], "range_without_RPBE": [0.4, 0.3, 0.2]}}, "backward": {"rev-vdW-DF2_zero_point_change_to_the_top_eV": 0.06, "rev-vdW-DF2_prefactor_over_the_top_at_300_°C_per_s": "7.7e+10", "log10_rate_constant_per_s": {"rev-vdW-DF2": [-1.8, 0.4, 1.9], "r²SCAN+rVV10": [-2.6, -0.3, 1.3], "optB88-vdW": [-2.0, 0.2, 1.8], "RPBE": [-5.0, -2.3, -0.4], "range": [3.2, 2.7, 2.3], "range_without_RPBE": [0.8, 0.7, 0.6]}}}, "in_rev-vdW-DF2": {"apart": {"Hf(N(CH3)2)4(NH3)*": "Hf to 4 Hf and 1 N; N to 1 Hf (×3)", "Hf(N(CH3)2)3(NH3)*": "Hf to 4 Hf and 1 N; N to 1 Hf (×3)", "N(CH3)2*": "N to 1 Hf"}, "along_the_path": {"before": {"eV_against_the_top_on_the_structures_mesh": -0.64, "parting_Hf1–N6_Å": 2.57, "bonded": "Hf to 4 Hf and 1 N; N to 1 Hf (×3)"}, "top": {"eV_against_the_top_on_the_structures_mesh": 0.0, "parting_Hf1–N6_Å": 3.75, "bonded": "Hf to 4 Hf and 1 N; N to 1 Hf (×3)"}, "after": {"eV_against_the_top_on_the_structures_mesh": -1.23, "parting_Hf1–N6_Å": 5.35, "bonded": "Hf to 4 Hf and 1 N; N to 1 Hf (×4)"}}, "at_the_top": {"bonds_to_the_slab_Å": {"Hf1–N(s)": [2.27], "Hf1–Hf(s)": [3.08, 3.25, 3.43, 3.51], "N6–Hf(s)": [2.27], "N15–Hf(s)": [2.33], "N33–Hf(s)": [2.33]}, "own_bonds_Å": {"C2–N6": 1.45, "N6–C7": 1.45, "Hf1–N15": 2.21, "C11–N15": 1.47, "N15–C16": 1.47, "Hf1–N24": 2.12, "C20–N24": 1.45, "N24–C25": 1.45, "Hf1–N33": 2.24, "C29–N33": 1.46, "Hf1–C34": 2.74, "N33–C34": 1.47, "Hf1–N38": 2.45}, "bader_charge_e": -0.81, "bader_charges_e": {"Hf1": 1.99, "C2": 0.34, "N6": -1.16, "C7": 0.33, "C11": 0.29, "N15": -1.2, "C16": 0.3, "C20": 0.34, "N24": -1.16, "C25": 0.33, "C29": 0.33, "N33": -1.21, "C34": 0.27, "N38": -1.04}, "work_function_eV": {"clean": 2.87, "with_it": 2.04}, "d_band_centre_of_the_bonded_atoms_when_clean_eV": 1.44, "largest_move_of_a_slab_atom_Å": 0.27, "wavenumbers_cm-1": "152i 50 61 68 76 90 101 123 128 129 143 152 166 168 180 182 198 207 214 224 227 232 244 246 253 254 272 273 282 296 298 307 309 314 337 350 362 410 423 473 480 491 504 511 547 893 901 913 930 1017 1022 1025 1028 1058 1058 1060 1063 1093 1100 1102 1106 1108 1111 1121 1127 1166 1182 1190 1197 1202 1357 1361 1364 1367 1379 1387 1388 1389 1393 1405 1405 1407 1414 1414 1427 1428 1431 1439 1440 1446 1452 1465 1467 1480 1598 1601 2725 2728 2780 2788 2789 2797 2799 2803 2824 2829 2834 2835 2853 2861 2874 2885 2891 2893 2895 2946 2966 3005 3029 3048 3336 3438 3449", "structure_Å": "Hf1 0.00 0.00 2.36; C2 3.90 -2.34 2.76; H3 4.56 -3.23 2.85; H4 4.50 -1.55 2.27; H5 3.70 -1.99 3.80; N6 2.67 -2.62 2.04; C7 1.94 -3.62 2.79; H8 0.93 -3.77 2.37; H9 2.47 -4.61 2.81; H10 1.82 -3.34 3.86; C11 -2.01 2.47 2.77; H12 -2.94 2.95 2.38; H13 -1.14 3.05 2.44; H14 -2.10 2.53 3.88; N15 -1.93 1.08 2.29; C16 -3.09 0.37 2.84; H17 -3.13 -0.66 2.47; H18 -4.03 0.89 2.55; H19 -3.07 0.35 3.95; C20 -0.15 -2.01 4.85; H21 0.05 -3.09 4.98; H22 0.78 -1.49 5.13; H23 -0.93 -1.75 5.60; N24 -0.56 -1.70 3.49; C25 -1.55 -2.68 3.10; H26 -2.02 -2.42 2.12; H27 -1.15 -3.71 3.01; H28 -2.40 -2.73 3.82; C29 1.56 2.97 2.92; H30 0.76 3.61 2.50; H31 2.52 3.48 2.72; H32 1.43 2.96 4.03; N33 1.53 1.63 2.34; C34 2.55 0.81 2.99; H35 2.59 0.99 4.08; H36 3.56 0.96 2.57; H37 2.35 -0.29 2.83; N38 -0.12 0.90 4.64; H39 0.67 0.72 5.27; H40 -0.94 0.48 5.08; H41 -0.26 1.91 4.63; Hf(s) -0.95 -2.20 -0.09; Hf(s) 1.46 1.70 0.01; Hf(s) 2.22 -1.51 0.10; Hf(s) -1.72 0.94 -0.02; N(s) 0.27 -0.24 0.12"}}, "notes": ["Whatever has over nine atoms other than H is in a wider cell than the rest. Each energy is taken against its own cell's clean slab."], "run_times": ["a search for a fragment's poses with the learned potential PET-MAD (161 atoms): 2,669 s on 16 vCPUs (Intel Xeon).", "a search for a step's saddles with the learned potential PET-MAD (161 atoms): 6,729 s on 16 vCPUs (Intel Xeon).", "rev-vdW-DF2 search for a saddle and its ends in our DFT code, with the learned potential PET-MAD choosing the steps, 2 runs (161 atoms): 3,339 to 5,394 s each on 16 vCPUs (AMD EPYC, Intel Xeon).", "rev-vdW-DF2 relaxation of a slab in our DFT code (120 atoms): 125 s on 16 vCPUs (AMD EPYC).", "a run of our DFT code that needed more memory, 2 runs (120 to 161 atoms): 701 to 1,107 s each on 16 vCPUs (Intel Xeon).", "rev-vdW-DF2 single point on a slab in our DFT code, with a search for lower electronic states, 2 runs (120 to 161 atoms): 928 to 998 s each on 32 vCPUs (AMD EPYC, Intel Xeon).", "r²SCAN+rVV10 single point on a slab in our DFT code, with a search for lower electronic states, 2 runs (120 to 161 atoms): 573 to 899 s each on 16 vCPUs (AMD EPYC, Intel Xeon).", "optB88-vdW single point on a slab in our DFT code, with a search for lower electronic states, 2 runs (120 to 161 atoms): 219 s each on 16 vCPUs (AMD EPYC).", "RPBE single point on a slab in our DFT code, with a search for lower electronic states, 2 runs (120 to 161 atoms): 162 to 276 s each on 16 vCPUs (AMD EPYC).", "rev-vdW-DF2 single point on a slab in our DFT code, with a search for lower electronic states (120 atoms): 70 s on 16 vCPUs (AMD EPYC).", "searches for saddles and their ends with a learned potential, and not DFT (161 atoms): 57 s on one shared H100.", "rev-vdW-DF2 force constants of an adsorbate by finite differences in our DFT code, 7 runs (161 atoms): 1,353 to 2,343 s each on 16 vCPUs (AMD EPYC, Intel Xeon)."]}